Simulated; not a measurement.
{"formula": "DyCuPb", "space_group": "P6_3/mmc", "property": "electric field gradients and quadrupole couplings", "method": {"name": "r²SCAN", "program": "our DFT code", "known_error": "In our tests on 74 crystals, 83 quadrupole couplings of various elements lay typically 10% from the measured ones, and within 25% four times in five, though small ones can be far off."}, "notes": ["The gradients are for atoms at rest. Vzz is the tensor's principal value of largest size. A coupling is the size of eQVzz/h, for the isotope's tabulated quadrupole moment Q (Stone, IAEA, INDC(NDS)-0833, 2021).", "Spin–orbit coupling is left out, which can move the gradients at and beside Pb. In our tests it moved some heavy elements' by next to nothing, and Bi's in Bi₂Se₃ by over half.", "We haven't compared a gradient at Pb with measurement, so the known error doesn't cover it.", "In our tests on five metals of lanthanides with 4f in the core, each relaxed in both codes, our DFT code's and VASP's gradients at atoms other than the lanthanide and Pt differed by up to a quarter, and small ones and their asymmetries by more.", "Any hyperfine field from the 4f moments of Dy is left out.", "The remaining notes are on the crystal's structure and ground state.", "A real form can lie above another if it is made at high pressure or temperature. DFT can also misrank two forms, as r²SCAN puts rutile above anatase, and hcp Co above bcc.", "Dy is calculated as trivalent, with its 4f electrons held in the core, so their moment and levels are left out. Its PAW file is pslibrary's, regenerated with an added f projector that was set by agreement with VASP.", "The ground state's values with spin–orbit coupling are our DFT code's without it, plus the changes that VASP finds in r²SCAN, since our DFT code can't add it with our PAW files that hold 4f electrons in the core."], "caution": "Some of these results are doubtful; see the notes after them.", "structure": {"cell": {"a": 4.549, "c": 7.487}, "sites": [["Dy", "2a", 0, 0, 0], ["Cu", "2c", "1/3", "2/3", 0.25], ["Pb", "2d", "1/3", "2/3", 0.75]], "relaxed_in": "r²SCAN", "starting_structure": "a calculated one from the Materials Project"}, "values": {"sites": {"Dy": {"Vzz_1e21_V_per_m2": null}, "Cu": {"Vzz_1e21_V_per_m2": 3.03, "asymmetry": 0.0, "Vzz_axis": "along c", "isotope": "63Cu", "quadrupole_coupling_size_MHz": 16.1, "highest_NQR_line_MHz": 8.06}, "Pb": {"Vzz_1e21_V_per_m2": 6.71, "asymmetry": 0.0}}}, "ground_state": {"method": "r²SCAN", "program": "our DFT code", "energy_above_hull_meV_per_atom": 94, "magnetic_order_without_4f_moments": "none"}, "notes_on_the_results": {"notes": ["In 10²¹ V/m², Vzz comes out as −3.17 (asymmetry 0.00) at Dy. That isn't given as a value, since the 4f electrons are frozen as a round shell, which leaves out their own gradient.", "By Löwdin's projections, Cu's d orbitals hold 9.76 electrons, and dxy + dx²−y² − (dxz + dyz)/2 − dz² is −0.06, with z along the axis of Vzz. These counts move charge from anions to cations, so they compare only between sites with like neighbours, and to about 0.03 electron. A positive imbalance makes Vzz more positive, but uneven p orbitals, which aren't counted, often outweigh it.", "At Pb, a coarser mesh of k-points may change the gradient by up to a quarter, or by 0.04 × 10²¹ V/m² where it is small.", "The remaining notes are on the crystal's structure and ground state.", "The crystal lies 94 meV per atom above another structure of this formula, one built by analogy with a form of DyAuPb, in space group F-43m."]}, "run_times": {"this_property": ["Our DFT code, r²SCAN single point with electric field gradients, 2 runs (6 atoms): 15 s (1,764 k-points) and 24 s (3,564 k-points) on 4 vCPUs (AMD EPYC).", "Our DFT code, r²SCAN single point (6 atoms, 847 k-points): 14 s on 4 vCPUs (AMD EPYC).", "Together these used 3.5 vCPU-minutes."]}}